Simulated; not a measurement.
{"formula": "In2TeSe4", "space_group": "I4/m", "property": "effective masses", "method": {"name": "r²SCAN+rVV10 without spin–orbit coupling or phonons, as the bare bands' conductivity masses, averaged over each edge's carriers at 300 K", "program": "The DFT code and BoltzTraP2 26.3.1", "known_error": "In our tests against HSE06 with spin–orbit coupling, r²SCAN's mean masses were 8% off for the electrons of 12 semiconductors and 13% off for the holes of nine, which were mostly too light."}, "notes": ["A carrier's mass is the harmonic mean over directions.", "The distance to the next band is the least at one k-point, among the states within 0.1 eV of the edge.", "Coordinates of k are in the reciprocal axes of the conventional cell.", "The remaining notes are on the crystal's structure and ground state.", "The gap in r²SCAN+rVV10 is typically 20 to 30% too narrow, by our tests."], "caution": "Some of these results are doubtful; see the notes after them.", "structure": {"cell": {"a": 7.566, "c": 6.967}, "sites": [["In", "4d", 0, 0.5, 0.25], ["Te", "2a", 0, 0, 0], ["Se", "8h", 0.1891, 0.3236, 0]], "relaxed_in": "r²SCAN+rVV10", "starting_structure": "a calculated one from the Alexandria database"}, "values": {"electron_mass_mₑ": 0.24, "electron_masses_by_direction_mₑ": {"in the ab plane": 0.24, "along c": 0.25}, "electron_density_of_states_mass_mₑ": 0.59, "effective_density_of_conduction_states_at_300_K_per_cm3": 1.2e+19, "conduction_bottom_at": "near k = (0.26, 0.14, 0)", "distance_to_the_next_conduction_band_eV": 0.99, "hole_mass_mₑ": 1.6, "hole_masses_by_direction_mₑ": {"in the ab plane": 1.4, "along c": 2.1}, "hole_density_of_states_mass_mₑ": 8.9, "effective_density_of_valence_states_at_300_K_per_cm3": 6.7e+20, "valence_top_at": "near k = (0.02, 0, 0.53)", "distance_to_the_next_valence_band_eV": 0.08}, "ground_state": {"method": "r²SCAN+rVV10", "program": "dft", "energy_above_hull_meV_per_atom": 0, "magnetic_order": "none"}, "notes_on_the_results": {"notes": ["HSE06 puts the valence top near k = (0.5, 0.5, 0.25), so the holes' masses may differ from these."]}, "run_times": {"this_property": ["r²SCAN+rVV10 single point with band energies, 2 runs (7 atoms, 45 k-points): 5 s (bands at 1 k-point) and 7 s (bands at 42 k-points) on 4 vCPUs (AMD EPYC).", "r²SCAN+rVV10 single point with band energies, 5 runs (7 atoms, 45 k-points): from 7 s (bands at 270 k-points) to 14 s (bands at 260 k-points) on 16 vCPUs, summing to 49 s.", "BoltzTraP2, band interpolation and Boltzmann transport (7 atoms, 3 bands, 797 irreducible k-points): 25 s on 4 vCPUs (AMD EPYC).", "Together these used 16 vCPU-minutes."]}}